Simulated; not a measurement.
{"formula": "Ti3Mn8In", "space_group": "Cm", "property": "magnetic moments under pressure", "method": {"name": "r²SCAN, from cells of slightly less and more volume with the shape and atoms relaxed, at 0 K", "program": "dft", "known_error": "In our tests of r²SCAN on three strongly magnetic metals, the net moment's fall with pressure was within 12% of the measured one in two of them, but three times too small in YFe₂, and in 29 crystals whose d ln m/d ln V was 1 or more, another meta-GGA found no magnetic order in half, and typically differed by a factor of two in the rest."}, "notes": ["r²SCAN can give V, Cr or Mn moments that are too large, or that the real metal lacks, and may then make it far too soft. In one test, on ten metals in which a third or more of the atoms were of those elements and had at least 1 μB, three bulk moduli were 24 to 43% below the measured ones, and the rest within 18%.", "The remaining notes are on the crystal's structure and ground state.", "r²SCAN can give a metal moments that are too large, or that the real one lacks, and can choose the wrong order.", "r²SCAN's large moments on Mn made several metals' volumes over 5% too large in our tests."], "values": {"log_moment_slope_with_log_volume": 1.57, "hydrostatic_bulk_modulus_GPa": 71.9}, "structure": {"cell": {"a": 8.652, "b": 5.134, "c": 8.02, "beta": 90.49}, "sites": [["Ti", "2a", 0, 0, 0], ["Ti", "2a", 0.0032, 0, 0.6542], ["Ti", "2a", 0.3122, 0, 0.1437], ["Mn", "2a", 0.4848, 0, 0.8311], ["Mn", "2a", 0.655, 0, 0.0742], ["Mn", "2a", 0.6629, 0, 0.578], ["Mn", "2a", 0.8368, 0, 0.3166], ["Mn", "4b", 0.0755, 0.2449, 0.32], ["Mn", "4b", 0.2454, 0.2469, 0.8355], ["In", "2a", 0.3264, 0, 0.5141]], "relaxed_in": "r²SCAN", "starting_structure": "a guess, made by putting other elements into a structure that a learned potential had relaxed, and scaling its cell"}, "ground_state": {"method": "r²SCAN", "program": "dft", "energy_above_hull_meV_per_atom": 6, "magnetic_order": "antiferromagnetic"}, "notes_on_the_results": {"notes": ["With 2% less and more volume (steps of 0.02 in ln V), and the shape and atoms relaxed, in the same magnetic order, the pressure changes by +1.48 and −1.40 GPa, which is a bulk modulus of 71.9 GPa. Each 1% of volume changes a by 0.36%, b by 0.34% and c by 0.30%, and the angles too.", "The integral of the spin density's size, which is 2.42 μB per atom, changes by −3.24% when squeezed and by +3.03% when stretched, so d ln m/d ln V is 1.57.", "The remaining notes are on the crystal's structure and ground state.", "The crystal's relaxation began in space group P3m1 with 12 atoms in the primitive cell, and didn't keep that symmetry."]}, "run_times": {"this_property": ["r²SCAN relaxation in a fixed cell, 7 runs (24 atoms, 240 k-points, spin-polarised): from 3.0 min (3 steps) to 7.8 min (5 steps) on 16 vCPUs (Intel Xeon), summing to 35 min."]}}